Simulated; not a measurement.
{"formula": "Sn2Se2S", "space_group": "Cmc2_1", "property": "band gap", "method": {"name": "HSE06, without phonons or spin–orbit coupling, but for the values that name the coupling", "program": "dft", "known_error": "In our tests HSE06 closed several narrow gaps, of up to 0.3 eV, and an optical one of 0.75 eV. A zero can also be false where the real crystal has a lower symmetry."}, "notes": ["The calculation keeps the crystal's symmetry, so it could miss a gap that needs orbitals or charges to order, or atoms to pair."], "structure": {"cell": {"a": 3.988, "b": 22.646, "c": 5.509}, "sites": [["Sn", "4a", 0, 0.097, 0], ["Sn", "4a", 0, 0.3052, 0.0019], ["Se", "4a", 0, 0.2956, 0.502], ["Se", "4a", 0, 0.4878, 0.4974], ["S", "4a", 0, 0.1145, 0.5023]], "relaxed_in": "r²SCAN+rVV10", "starting_structure": "a calculated one from the Alexandria database"}, "values": {"band_gap_eV": 0.0, "band_gap_with_spin_orbit_eV": 0.0}, "ground_state": {"method": "r²SCAN+rVV10", "program": "dft", "energy_above_hull_meV_per_atom": 124, "band_gap_eV": 0.0, "band_gap_with_spin_orbit_eV": 0.0, "magnetic_order": "none"}, "notes_on_the_results": {"notes": ["When HSE06 is made self-consistent with spin–orbit coupling, there is still no gap.", "The remaining notes are on the crystal's structure and ground state.", "The crystal's structure is within 0.1 Å of space group Cmcm."]}, "run_times": {"this_property": ["HSE06 single point with band energies (10 atoms, 100 k-points, bands at 12 k-points): 65 s on 16 vCPUs (Intel Xeon).", "r²SCAN+SOC single point with band energies (10 atoms, 120 k-points, with a search for the band edges over many further k-points): 65 s on 16 vCPUs (AMD EPYC).", "HSE06+SOC single point with band energies (10 atoms, 100 k-points, bands at 3 k-points): 4.5 min on 32 vCPUs (AMD EPYC).", "r²SCAN single point, 2 runs (10 atoms): 10 s (40 k-points) and 39 s (400 k-points) on 4 vCPUs (AMD EPYC).", "r²SCAN single point with band energies (10 atoms, 200 k-points, bands at 186 k-points): 20 s on 16 vCPUs (Intel Xeon).", "Together these used 3.1 vCPU-hours."]}}